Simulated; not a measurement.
{"formula": "PtC8H12S4", "space_group": "P-1", "property": "effective masses", "method": {"name": "r²SCAN+rVV10 without spin–orbit coupling or phonons, as the bare bands' conductivity masses, averaged over each edge's carriers at 300 K", "program": "The DFT code and BoltzTraP2 26.3.1", "known_error": "We have no test on crystals of molecules, whose masses depend strongly on the functional, and whose real carriers often hop as small polarons."}, "notes": ["A carrier's mass is the harmonic mean over directions.", "The distance to the next band is the least at one k-point, among the states within 0.1 eV of the edge."], "caution": "The crystal's structure or ground state is in some doubt; see the notes after the results.", "values": {"electron_mass_mₑ": 2.5, "electron_masses_by_direction_mₑ": {"at 13° from [1−1−1]": 1.4, "at 4° from [1−11]": 2.8, "at 10° from [11−1]": 10}, "electron_density_of_states_mass_mₑ": 2.9, "effective_density_of_conduction_states_at_300_K_per_cm3": 1.3e+20, "conduction_bottom_at": "Γ", "distance_to_the_next_conduction_band_eV": 2.28, "hole_mass_mₑ": 0.91, "hole_masses_by_direction_mₑ": {"at 8° from [1−1−1]": 0.47, "at 12° from [11−1]": 1.2, "at 18° from a": 2.8}, "hole_density_of_states_mass_mₑ": 1.1, "effective_density_of_valence_states_at_300_K_per_cm3": 2.9e+19, "valence_top_at": "Γ", "distance_to_the_next_valence_band_eV": 1.04}, "structure": {"cell": {"a": 6.905, "b": 7.147, "c": 7.448, "alpha": 61.9, "beta": 62.47, "gamma": 88.5}, "sites": [["Pt", "1a", 0, 0, 0], ["C", "2i", 0.159, 0.7505, 0.7191], ["C", "2i", 0.1665, 0.6479, 0.5823], ["C", "2i", 0.3227, 0.7501, 0.7778], ["C", "2i", 0.4861, 0.3525, 0.2942], ["H", "2i", 0.0221, 0.6574, 0.5576], ["H", "2i", 0.1684, 0.4754, 0.674], ["H", "2i", 0.3197, 0.7305, 0.4072], ["H", "2i", 0.376, 0.3409, 0.2304], ["H", "2i", 0.3855, 0.2716, 0.4875], ["H", "2i", 0.4506, 0.4747, 0.7758], ["S", "2i", 0.0566, 0.1303, 0.1992], ["S", "2i", 0.3107, 0.8665, 0.9354]], "relaxed_in": "r²SCAN+rVV10", "starting_structure": "a measured one from the Crystallography Open Database"}, "ground_state": {"method": "r²SCAN+rVV10", "program": "dft", "energy_above_hull_meV_per_atom": 89, "magnetic_order": "none"}, "notes_on_the_results": {"notes": ["The remaining notes are on the crystal's structure and ground state.", "In r²SCAN+rVV10, a gap as narrow as this crystal's is often half the real one, or less."]}, "run_times": {"this_property": ["r²SCAN+rVV10 single point with band energies, 5 runs (25 atoms, 100 k-points): from 13 s (bands at 259 k-points) to 17 s (bands at 320 k-points) on 16 vCPUs (AMD EPYC), summing to 77 s.", "BoltzTraP2, band interpolation and Boltzmann transport (25 atoms, 2 bands, 629 irreducible k-points): 8 s on 4 vCPUs (AMD EPYC).", "Together these used 21 vCPU-minutes."]}}